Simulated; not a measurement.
{"formula": "RbPb2Cl5", "space_group": "P2_1/c", "property": "relaxed structure and ground state", "method": {"name": "HSEsol", "program": "dft", "in_general": "The crystal is relaxed with density functional theory in a plane-wave PAW code, using HSEsol, a hybrid of PBEsol with a quarter of exact exchange at short range, with spin. DFT starts from a learned potential's guess (PET-MAD or PET-OMat) where that lies near the starting structure, and from the starting structure too where the guess goes far. A few collinear magnetic orders are tried wherever a moment survives, and the relaxation keeps the starting symmetry unless such an order lowers it. All this is at 0 K, for perfectly ordered crystals, without zero-point energy, spin–orbit coupling, a Hubbard U or long-range dispersion forces. Here r²SCAN relaxes each crystal first and searches its magnetic orders. HSEsol then relaxes it again on a coarser k-mesh, and its energy is corrected to the usual mesh by the change that r²SCAN shows between the two. In HSE06, where we tested it, that leaves an error of about 2 meV per atom in an insulator, and up to 20 in a metal. Where both functionals give a crystal no moments and a gap of over 0.15 eV, and r²SCAN shows that the coarser mesh displaces its structure, that is corrected in the same way.", "caveats": ["Spin–orbit coupling, which is left out, may narrow this gap. In our tests on 186 insulators with lead, pooled over methods from PBE and r²SCAN to hybrids and G₀W₀, it took 0.3 eV off the gap in the median, and up to 1.4.", "HSEsol keeps HSE06's screening length, which HSE06's authors chose partly by its agreement with 13 solids' measured band gaps, and this crystal may have been among them."]}, "values": {"volume_Å3_per_atom": 27.64, "density_g_per_cm3": 5.09, "formation_energy_eV_per_atom": -1.48, "band_gap_eV": 4.5, "least_direct_gap_eV": 4.65, "magnetic_order": "none"}, "structure": {"cell": {"a": 8.911, "b": 7.943, "c": 12.496, "beta": 90.14}, "sites": [["Rb", "4e", 0.0105, 0.0558, 0.3313], ["Pb", "4e", 0.2488, 0.564, 0.4948], ["Pb", "4e", 0.4917, -0.0044, 0.6751], ["Cl", "4e", 0.0396, 0.1775, 0.0756], ["Cl", "4e", 0.2762, 0.1511, 0.812], ["Cl", "4e", 0.273, 0.6878, 0.7187], ["Cl", "4e", 0.285, 0.5454, 0.9978], ["Cl", "4e", 0.4573, 0.1651, 0.0999]], "relaxed_in": "HSEsol", "starting_structure": "a guess, made by putting other elements into another crystal's structure, and relaxing or resizing it with learned potentials", "before_relaxation": {"space_group": "P2_1/c", "cell": {"a": 9.014, "b": 8.106, "c": 12.666, "beta": 90.12}, "sites": [["Rb", "4e", 0.0114, 0.0579, 0.3317], ["Pb", "4e", 0.2475, 0.5637, 0.4949], ["Pb", "4e", 0.4895, 0.0015, 0.6751], ["Cl", "4e", 0.0392, 0.1801, 0.0738], ["Cl", "4e", 0.2688, 0.1462, 0.8108], ["Cl", "4e", 0.2717, 0.6862, 0.7178], ["Cl", "4e", 0.2874, 0.5456, 0.9974], ["Cl", "4e", 0.4582, 0.1634, 0.1008]]}}, "notes_on_the_results": {"notes": ["Relaxed RbPb₂Cl₅: space group P2_1/c, 32 atoms in the primitive cell, 27.64 Å³ per atom, 5.09 g/cm³", "Neighbours: Rb has 9 Cl at 3.25 to 3.72 Å. Pb1 has 7 Cl at 2.86 to 3.12 Å. Pb2 has 7 Cl at 2.86 to 3.17 Å [1 more Cl at 3.43 Å]. Cl1 has 2 Pb at 2.86 Å (105° apart) and 3 Rb (1 at 3.25, 1 at 3.35 and 1 at 3.72 Å). Cl2 has 2 Pb at 2.86 Å (106° apart) and 2 Rb at 3.33 and 3.52 Å. Cl3 has 3 Pb (1 at 2.91, 1 at 2.97 and 1 at 3.17 Å) and 2 Rb at 3.30 and 3.35 Å. Cl4 has 3 Pb (1 at 2.90, 1 at 2.97 and 1 at 3.12 Å) and 2 Rb at 3.31 and 3.40 Å. Cl5 has 4 Pb at 2.87 to 3.12 Å.", "Formation energy: −1.480 eV per atom, from bcc Rb (space group Im-3m), fcc Pb (space group Fm-3m) and Cl₂ molecules.", "Magnetism: no moments.", "r²SCAN had relaxed the crystal to 28.68 Å³ per atom.", "Band gap (HSEsol): 4.50 eV, indirect, from Γ to a point near k = (0.08, 0.39, 0.39). The least direct gap is 4.65 eV, at a point near k = (0.11, 0.28, 0.19). Spin–orbit coupling, which is left out, may narrow this gap. In our tests on 186 insulators with lead, pooled over methods from PBE and r²SCAN to hybrids and G₀W₀, it took 0.3 eV off the gap in the median, and up to 1.4. On this structure r²SCAN's gap is 4.10 eV, and its least direct gap is 4.24 eV. Here k is in the reciprocal axes of the conventional cell."]}, "run_times": {"this_calculation": ["The learned potential PET-MAD, first guess at the structure, which DFT may not use (32 atoms): 14 s on 4 vCPUs (AMD EPYC).", "r²SCAN single point, 2 runs (32 atoms): 12 s (48 k-points) and 25 s (12 k-points, spin-polarised) on 16 vCPUs.", "r²SCAN single point (32 atoms, 4 k-points): 12 s on 4 vCPUs (AMD EPYC).", "r²SCAN relaxation, 2 runs (32 atoms): 11 s (12 k-points, 5 steps) and 36 s (48 k-points, 2 steps) on 16 vCPUs.", "HSEsol relaxation (32 atoms, 4 k-points, 8 steps): 10 min on 16 vCPUs (AMD EPYC).", "r²SCAN single point with band energies, 5 runs (32 atoms, 12 k-points): from 13 s (bands at 10 k-points) to 30 s (bands at 29 k-points) on 16 vCPUs, summing to 98 s.", "HSEsol single point with band energies (32 atoms, 8 k-points, bands at 2 k-points): 1.7 min on 32 vCPUs (AMD EPYC).", "Together these used 4.4 vCPU-hours."]}}